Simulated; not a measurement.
{"formula": "MgNi2F6", "space_group": "P-31m", "property": "dielectric response", "method": {"name": "r²SCAN+U (U = 2.4 eV on Ni) finite displacements for the vibrations and the Born charges, by forces and Berry phases, and HSE06 perturbation theory for the electronic permittivity, at 0 K, in its magnetic order", "program": "dft", "known_error": "In our tests of this method on magnetic insulators in which HSE06 gave a value, most of them with a U, the electronic permittivity was typically 5% from the measured one (12 crystals, whose mean errors reached 10%), and the static one typically 7% (15, many measured at room temperature, whose mean errors reached 21%)."}, "notes": ["Perturbation theory here doesn't take r²SCAN with spin, so the electronic permittivity is HSE06's, on the same structure.", "The indices and the reflectance, at normal incidence, hold well below the gap and above the vibrations, and the polarisability is by Clausius and Mossotti's relation. A single permittivity is a mean over directions, and the single index and the reflectance follow from the mean electronic permittivity. The principal indices are listed lowest first, and the birefringence is their spread.", "Tensors have x along a and y in the plane of a and b, and a Born tensor is that of the atom at its site's listed position, with a row for each direction of the field.", "The listed frequencies are harmonic, at Γ and transverse, with each degenerate set given once. Stability away from Γ wasn't calculated.", "The remaining notes are on the crystal's structure and ground state.", "In our tests on five chlorides and bromides, the gap in r²SCAN with a U was up to 1.5 eV too narrow. We have tested no fluoride, whose gap may be several eV too narrow.", "r²SCAN+U can choose the wrong magnetic order, or give one to a crystal that really has none."], "caution": "The crystal's structure or ground state is in some doubt; see the notes after the results.", "values": {"static_permittivity": 5.25, "electronic_permittivity": 2.26, "ionic_permittivity": 2.99, "refractive_index": 1.5, "principal_refractive_indices": [1.473, 1.521, 1.521], "birefringence": 0.047, "reflectance_below_the_gap": 0.041, "electronic_polarisability_Å3_per_formula_unit": 6.91, "static_permittivity_tensor": [[5.22, 0, 0], [0, 5.22, 0], [0, 0, 5.31]], "electronic_permittivity_tensor": [[2.31, 0, 0], [0, 2.31, 0], [0, 0, 2.17]], "born_charges_e": [{"site": "Mg", "mean": 2.21, "tensor": [[2.15, 0, 0], [0, 2.15, 0], [0, 0, 2.33]]}, {"site": "Ni", "mean": 2.03, "tensor": [[2.18, 0, 0], [0, 2.18, 0], [0, 0, 1.73]]}, {"site": "F", "mean": -1.05, "tensor": [[-0.98, 0, -0.31], [0, -1.19, 0], [-0.33, 0, -0.97]]}], "infrared_active_frequencies_cm-1": [199, 234, 314, 340, 369, 416, 417], "permittivity_that_each_adds": [0.52, 0.42, 0.17, 0.03, 0.67, 0.49, 0.69], "other_optical_frequencies_cm-1": [143, 201, 263, 303, 336, 358, 418, 426, 492], "highest_polar_longitudinal_frequency_cm-1": 559}, "structure": {"cell": {"a": 5.041, "c": 4.436}, "sites": [["Mg", "1a", 0, 0, 0], ["Ni", "2d", "1/3", "2/3", 0.5], ["F", "6k", 0.3305, 0, 0.2554]], "relaxed_in": "r²SCAN+U (U = 2.4 eV on Ni)", "starting_structure": "a calculated one from the Alexandria database"}, "ground_state": {"method": "r²SCAN+U", "program": "dft", "energy_above_hull_meV_per_atom": 28, "magnetic_order": "antiferromagnetic", "kind_of_order_is_decided_in_this_method": false}, "notes_on_the_results": {"notes": ["Of the 2.99 that the ions add to the mean permittivity, 0.69 comes from the vibration at 417 cm⁻¹ (kinetic energy 77% F and 17% Mg), 0.67 from that at 369 cm⁻¹ (78% F and 22% Ni) and 0.52 from that at 199 cm⁻¹ (80% F and 13% Mg). The polar vibrations' mean frequency, weighted by what each adds and taken over inverse squares, is 295 cm⁻¹.", "The lowest optical vibration's kinetic energy is 78% Ni and 22% F, and the highest one's 100% F.", "The structure's symmetry forbids piezoelectricity.", "For comparison, the crystal was relaxed again and calculated wholly in PBEsol, with a U of 6.2 eV on Ni. Its volume there is 0.8% larger. Its gap on the k-mesh is then 5.36 eV. That gives a mean electronic permittivity of 2.44 and a static one of 5.64, with the lowest vibration at 143 cm⁻¹. That relaxation, and any run in PBEsol with phonons or Berry phases, count in this record's times, but not in its values.", "The remaining notes are on the crystal's structure and ground state.", "The magnetic order is undecided, since the lowest states are too close to rank with confidence.", "The gap depends on the order: in r²SCAN+U and on the same k-points, another state, with a net moment of 4.0 μB per formula unit, has a gap that is 0.15 eV narrower."]}, "run_times": {"this_property": ["r²SCAN+U finite-difference Γ-point phonons with their ground state (18 atoms, 48 k-points, spin-polarised): 57 s on 16 vCPUs (AMD EPYC).", "r²SCAN+U single point with Berry-phase polarisation, 4 runs (18 atoms, 75 k-points, spin-polarised): 11 to 39 s each on 4 vCPUs (AMD EPYC), summing to 2.0 min.", "r²SCAN+U single point with Berry-phase polarisation, 3 runs (18 atoms, 75 k-points, spin-polarised): 16 to 24 s each on 16 vCPUs (AMD EPYC), summing to 59 s.", "HSE06 single point (18 atoms, 18 k-points, spin-polarised): 19 s on 16 vCPUs (AMD EPYC).", "HSE06 DFPT permittivity and Born charges with their ground state (18 atoms, 18 k-points, further k-points of its own for the field's response, spin-polarised): 2.6 min on 16 vCPUs (AMD EPYC).", "PBEsol+U single point, 2 runs (18 atoms, spin-polarised): 8 s (48 k-points) and 21 s (320 k-points) on 4 vCPUs (AMD EPYC).", "PBEsol+U relaxation (18 atoms, 48 k-points, spin-polarised, 5 steps): 15 s on 4 vCPUs (AMD EPYC).", "PBEsol+U single point with band energies, 3 runs (18 atoms, 320 k-points, spin-polarised): from 10 s (bands at 25 k-points) to 15 s (bands at 42 k-points) on 16 vCPUs (AMD EPYC), summing to 36 s.", "PBEsol+U DFPT Γ-point phonons, permittivity and Born charges with their ground state (18 atoms, 48 k-points, further k-points of its own for the field's response, spin-polarised): 49 s on 16 vCPUs (AMD EPYC).", "Together these used 1.9 vCPU-hours."]}}